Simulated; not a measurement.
{"formula": "Hg2Ge2AsP3", "space_group": "C2", "property": "barrier to an ion's migration", "of": {"ion": "Hg", "charge": 2, "mechanism": "interstitial", "path": "the easiest"}, "method": {"name": "HSE06 in a supercell, on paths from nudged elastic bands in the learned potential PET-MAD", "program": "The DFT code, with UPET 0.3.1 and ASE 3.30 for the paths", "known_error": "In our tests on 21 barriers of charged defects in insulators, nearly all of them vacancies, HSE06 missed the measured one by 0.16 eV on average and was too low in 17, where r²SCAN missed by 0.13 eV."}, "notes": ["The barrier is the least energy, above the lowest form of one isolated interstitial, at which the hops that were found join into an endless path. The energy to make the interstitial, its binding to other defects, and zero-point motion are left out.", "The potential's own figures, the hops' lengths and the size corrections come from structures that the learned potential PET-MAD relaxed and DFT didn't. The potential was trained on r²SCAN, and has no notion of charge.", "Each energy has its own size correction, for the strain between the defect and its periodic copies, which the potential finds in a cell of 288 atoms.", "HSE06 samples the supercell's whole zone with a mesh of 4 k-points.", "The search follows a limited number of forms and hops, and can miss a lower path.", "Fixed settings of the search for hops, unless a run says otherwise: BFGS relaxes the defect's forms to 0.015 eV/Å or for 150 steps, whichever comes first. Each hop is first relaxed halfway along, in up to 5 of the roomiest ways past the atoms in between. Only hops that may bear on a barrier, and a few more, get a band, by one of those ways. Another way gets one only if its middle lies below that band's top, so a lower way can be missed. A band starts with 5 to 9 images between its ends, and has springs of 1 eV/Å² and the improved tangent. FIRE moves it to 0.3 eV/Å or for 25 steps, and then, with its top image climbing and looser limits for the others, to 0.04 eV/Å or for 80 steps. A band that passes a resting place is split there. A top image that hasn't settled is then moved on its own, by BFGS. A hop is given up if its ends relax to other places, if over 0.12 eV/Å is left on its top image, or if an atom jumps over 2.2 Å between images. In a larger cell BFGS relaxes each form and saddle to 0.01 eV/Å or for 110 steps, with a saddle kept from moving along its unstable mode, or along its band if none is found. It counts as lost there if its fastest atom's distance to one of its 4 nearest neighbours changes by over 0.3 Å. Any band still running 120 minutes into the search is stopped, and so is any relaxation at 180 minutes.", "Fixed settings of the denser bands in PET-MAD: up to 12 hops that still have no saddle, and may decide the easiest path or the barrier that was asked for, get such bands from two starts, and keep the lower. Those have 7 to 35 images between their ends, whatever number the run has set, and springs of 5 eV/Å². FIRE moves them whole for up to 250 steps, and only then do their top images climb, by BFGS. They are given up 220 minutes into the search, and in this potential the search's other two limits on time are 180 minutes longer than usual.", "Fixed settings of DFT's correction of a hop: it takes up to 10 quasi-Newton steps, which start from the potential's force constants and move no atom over 0.2 Å. They end once the next is predicted to change the energy by under 0.02 eV, or 0.06 after the last that is allowed, and that change is added. A saddle whose first forces reach 0.15 eV/Å (rms) is also tested by a step off it, if any step is left. HSE06 takes its own such steps after the semilocal functional's, from that one's geometry and force constants wherever it has settled the cell.", "The values leave out spin–orbit coupling.", "The remaining notes are on the crystal's structure and ground state.", "The ground state's two gaps alone don't show whether spin–orbit coupling has inverted the bands."], "caution": "Some of these results are doubtful; see the notes after them.", "values": {"barrier_eV": 0.57, "path_crosses_the_crystal": "along c", "hops_calculated_in_DFT": [{"between": "form A and form B", "atoms_move_in_step": false, "atoms_move_by_Å": [3.08, 2.89, 1.47, 1.33], "saddle_above_the_lowest_form_eV": 0.57}, {"between": "form B and form B", "atoms_move_in_step": false, "atoms_move_by_Å": [3.05, 1.47, 1.31], "saddle_above_the_lowest_form_eV": 0.57}, {"between": "form A and form B", "only_turns_in_place": true, "atoms_move_by_Å": [1.88, 1.88], "saddle_above_the_lowest_form_eV": 0.71}, {"between": "form A and form A", "atoms_move_by_Å": [2.49, 1.45, 1.33], "saddle_above_the_lowest_form_eV": 0.86}], "energy_above_the_lowest_form_eV": {"form A": 0.0, "form B": 0.04}, "neighbours_of_the_ion_that_moves_farthest": {"at_the_limiting_saddle": "2 P at 2.43 to 2.55 Å and 1 As at 2.76 Å", "nearest_other_atom_there": "Hg at 2.78 Å", "nearest_P_there_had_they_not_moved": "2.04 to 2.55 Å"}, "size_correction_in_the_barrier_eV": 0.01, "by_the_learned_potential_alone": {"barrier_eV": 0.63, "energies_along_the_limiting_hop_without_size_correction_eV": [0.07, 0.53, 0.61, 0.49, 0.41, 0.52, 0.62, 0.47, 0.07], "limiting_hop_bows_by_Å": 1.3}}, "structure": {"cell": {"a": 12.421, "b": 5.773, "c": 5.803, "beta": 117.37}, "sites": [["Hg", "4c", 0.1303, 0, 0.8684], ["Ge", "4c", 0.1263, 0.4854, 0.38], ["As", "2a", 0, 0.7164, 0], ["P", "2b", 0, 0.2701, 0.5], ["P", "4c", 0.2494, 0.2365, 0.282]], "relaxed_in": "r²SCAN", "starting_structure": "a calculated one from the Open Quantum Materials Database"}, "ground_state": {"method": "r²SCAN", "program": "dft", "energy_above_hull_meV_per_atom": 22, "magnetic_order": "none"}, "notes_on_the_results": {"notes": ["The supercell has 48 atoms and repeats every 10.7 Å, with the crystal's lattice held. The interstitial is made by adding Hg²⁺, against a uniform background charge, so no polaron goes with it. The lattice is r²SCAN's, and HSE06's own could give another barrier. The potential has no notion of charge, so its own energies may be those of another charge.", "As the potential relaxes it, without DFT, the interstitial can rest in several forms. Form A is a pair of Hg atoms 2.77 Å apart, in place of one on a site of Hg. Form B, which is 0.09 eV higher, is a pair of Hg atoms 2.76 Å apart, in place of one on a site of Hg.", "In the potential, and before any correction for the cell's size, the limiting hop has a resting place on the way, 0.21 eV below the saddle.", "For comparison, r²SCAN by the DFT code puts the limiting saddle 0.60 eV above the same form of the interstitial, with the same correction for the cell's size, where HSE06 has 0.57.", "On the interstitial and the saddle as r²SCAN had relaxed them, HSE06 found forces of 0.04 and 0.06 eV/Å (rms), for which the change from relaxing, under 0.02 eV, was only estimated.", "Of 15 candidate hops, the potential has a finished band for each. With no correction for the cell's size, it has the limiting hop's top at 0.62 eV. The lowest hops that this calculation left to the potential are one from form A to form B, in which 4 atoms move, but not in step, by 3.14, 2.89, 1.33 and 1.31 Å, with its top at 0.62 eV; one from form A to form A, in which 3 atoms move together, by 3.06, 1.45 and 1.33 Å, at 0.68 eV; one from form A to form B, in which 3 atoms move together, by 3.51, 1.45 and 1.31 Å, at 0.69 eV.", "In the supercell the potential has 0.62 eV for the saddle that limits its own easiest path, and on the same structures, with no atom moved, a second potential, PET-OMat, has 0.51 eV.", "The remaining notes are on the crystal's structure and ground state.", "In r²SCAN, a gap as narrow as this crystal's is often half the real one, or less."]}, "run_times": {"this_property": ["HSE06 single point, 11 runs: from 20 s (8 atoms, 75 k-points) to 87 s (49 atoms, 4 k-points, charged cell) on 16 vCPUs (AMD EPYC), summing to 13 min.", "r²SCAN single point (8 atoms, 75 k-points): 10 s on 4 vCPUs (AMD EPYC).", "r²SCAN single point, 15 runs (49 atoms, 45 k-points, charged cell): 66 s to 1.7 min each on 16 vCPUs (AMD EPYC), summing to 21 min.", "The learned potential PET-MAD, relaxations and nudged elastic bands for an interstitial's hops, then single points of the smaller cell in PET-OMat (49 atoms, at least 15 paths, minima and saddles relaxed again with 289 atoms): 21 min on 16 vCPUs (AMD EPYC).", "The learned potential PET-MAD, finite-difference Hessian to precondition DFT's steps, 6 runs (49 atoms): 21 to 29 s each on 4 vCPUs (Intel Xeon), summing to 2.6 min.", "Together these used 15 vCPU-hours."]}}